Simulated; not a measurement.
{"formula": "Pr2Zr2O7", "space_group": "Fd-3m", "property": "elastic stiffness", "method": {"name": "r²SCAN, from the stresses under strains of about 1% with the atoms relaxed, at 0 K", "program": "our DFT code", "known_error": "In our tests of r²SCAN on semiconductors and insulators without moments, the bulk modulus was typically 6% from the measured one (167 crystals), and the shear modulus 4%, mostly too high (57)."}, "notes": ["The constants are the independent ones, in Voigt's notation.", "The first three moduli are a polycrystal's, as Hill's means of Reuss's and Voigt's bounds, and they give the sound speeds and the Debye temperature. The hydrostatic bulk modulus is a single crystal's, in the limit of zero pressure. The minimum conductivity is Cahill's estimate of what vibrations alone would carry in the same solid fully disordered, at high temperature, and isn't the crystal's.", "An elastically stable crystal can still have unstable vibrations.", "With 4f held in the core, any softening from those electrons' order or their response to a strain is left out. In our tests on 19 such crystals of trivalent lanthanides, eight of them elements, the bulk modulus was typically 4% from the measured one.", "The remaining notes are on the crystal's structure and ground state.", "Pr is calculated as trivalent, with its 4f electrons held in the core, so their moment and levels are left out. Its PAW file is pslibrary's, regenerated with an added f projector that was set by agreement with VASP.", "Pr's filled 4f level can really lie above the anions' bands, and narrow the gap greatly.", "The gap in r²SCAN is usually too narrow, unless a real 4f level lies inside it."], "structure": {"origin_choice": 2, "cell": {"a": 10.764}, "sites": [["Pr", "16c", 0, 0, 0], ["Zr", "16d", 0.5, 0.5, 0.5], ["O", "8a", 0.125, 0.125, 0.125], ["O", "48f", 0.4171, 0.125, 0.125]], "relaxed_in": "r²SCAN", "starting_structure": "a calculated one from the Materials Project"}, "values": {"bulk_modulus_GPa": 174, "shear_modulus_GPa": 92.8, "young_modulus_GPa": 236, "poisson_ratio": 0.27, "elastically_stable": true, "elastic_constants_GPa": {"C11": 293, "C12": 115, "C44": 95.3}, "density_g_per_cm3": 6.14, "hydrostatic_bulk_modulus_GPa": 174, "bulk_modulus_bounds_GPa": [174, 174], "shear_modulus_bounds_GPa": [92.8, 92.8], "universal_anisotropy_index": 0.0, "bulk_over_shear_modulus": 1.87, "young_moduli_along_x_y_z_GPa": [228, 228, 228], "linear_compressibilities_along_x_y_z_per_TPa": [1.92, 1.92, 1.92], "longitudinal_sound_speed_km_per_s": 6.97, "transverse_sound_speed_km_per_s": 3.89, "mean_sound_speed_km_per_s": 4.33, "debye_temperature_K": 533, "minimum_lattice_thermal_conductivity_W_per_m_K": 1.4}, "measured": ["Measured: density 6270 kg/m³."], "ground_state": {"method": "r²SCAN", "program": "our DFT code", "energy_above_hull_meV_per_atom": 0, "magnetic_order_without_4f_moments": "none"}, "run_times": {"this_property": ["Our DFT code, r²SCAN relaxation in a fixed cell for the elastic constants, 2 runs (22 atoms, 4×4×4 k-mesh, 3 steps): 13 to 14 s each on 16 vCPUs (AMD EPYC)."]}}